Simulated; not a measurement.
{"formula": "Cu3Sb", "space_group": "Pmmn", "property": "phonon spectrum", "method": {"name": "harmonic phonons by finite displacements in r²SCAN", "program": "The DFT code for the forces and phonopy 4.13 for the interpolation, with our own scripts for the force constants and sums", "known_error": "In our tests on crystals that r²SCAN makes metals without moments, the entropy at 298 K was typically 2% from the measured one and at worst 13% too low (13 crystals), the highest optical frequency at Γ, without any longitudinal shift, typically 4% and at worst 14% (14), and the zone's boundary wasn't tested."}, "notes": ["The force constants are from frozen waves at 10 distinct wavevectors, on a superlattice that is at least 10 Å across.", "The electrons are smeared by 0.15 eV, which weakens any anomaly that comes from the Fermi surface.", "The sums over the modes are given whether or not the crystal survives to each temperature, and leave out anharmonicity, thermal expansion and the electrons' part.", "The k-points can move a metal's low modes far: in our tests a denser mesh raised one by half in one metal, and made a large imaginary one real in another.", "An instability that the Fermi surface causes between the calculated wavevectors could be missed, as could a weak one to a uniform strain.", "The Debye temperature is that of a Debye spectrum with the same mean frequency, and can lie far from the usual one, which rests on the sound waves.", "The dispersion's lines are in the reciprocal axes of the conventional cell, and run from Γ up to the wave that doubles the primitive cell. A point with * is interpolated, which is least sure for the lowest branches, and can make a real mode imaginary.", "Wavevectors q are in the reciprocal axes of the conventional cell.", "The values leave out spin–orbit coupling.", "The remaining notes are on the crystal's structure and ground state.", "A real form can lie above another if it is made at high pressure or temperature. DFT can also misrank two forms, as r²SCAN puts rutile above anatase, and hcp Co above bcc."], "caution": "The crystal's structure or ground state is in some doubt; see the notes after the results.", "values": {"has_imaginary_modes": false, "highest_frequency_cm-1": 204, "optical_frequencies_at_gamma_cm-1": [62, 77, 89, 92, 93, 99, 104, 110, 111, 111, 121, 132, 140, 143, 158, 158, 160, 173, 180, 183, 204], "frequencies_at_zone_boundary_cm-1": {"q = (1/2, 0, 1/2)": [36, 36, 69, 69, 75, 75, 90, 90, 96, 96, 106, 106, 119, 119, 124, 124, 155, 155, 167, 167, 180, 180, 202, 202], "q = (0, 0, 1/2)": [37, 50, 60, 68, 73, 80, 86, 94, 97, 106, 112, 114, 120, 120, 130, 131, 142, 157, 162, 169, 171, 173, 191, 199], "q = (0, 1/2, 0)": [38, 38, 60, 60, 78, 78, 99, 99, 102, 102, 116, 116, 117, 117, 144, 144, 145, 145, 154, 154, 168, 168, 192, 192], "q = (0, 1/2, 1/2)": [42, 42, 67, 67, 70, 70, 87, 87, 109, 109, 116, 116, 134, 134, 143, 143, 150, 150, 154, 154, 165, 165, 188, 188], "q = (1/2, 1/2, 1/2)": [44, 44, 77, 77, 84, 84, 91, 91, 102, 102, 105, 105, 124, 124, 126, 126, 158, 158, 161, 161, 185, 185, 192, 192], "q = (1/2, 1/2, 0)": [49, 49, 69, 69, 79, 79, 80, 80, 104, 104, 110, 110, 125, 125, 137, 137, 153, 153, 160, 160, 183, 183, 194, 194], "q = (1/2, 0, 0)": [69, 69, 79, 79, 81, 81, 94, 94, 96, 96, 114, 114, 121, 121, 126, 126, 147, 147, 168, 168, 185, 185, 201, 201]}, "dispersion_cm-1": {"(ζ, 0, 0)": {"ζ = 0": [0, 0, 0, 62, 77, 89, 92, 93, 99, 104, 110, 111, 111, 121, 132, 140, 143, 158, 158, 160, 173, 180, 183, 204], "ζ = 1/8*": [17, 23, 43, 68, 78, 86, 91, 92, 100, 106, 107, 109, 111, 120, 138, 140, 147, 148, 159, 161, 170, 184, 189, 201], "ζ = 1/4*": [36, 45, 80, 82, 82, 83, 84, 90, 100, 102, 103, 110, 115, 118, 131, 138, 145, 153, 157, 163, 179, 190, 193, 198], "ζ = 3/8*": [54, 65, 77, 78, 87, 87, 89, 95, 97, 101, 111, 111, 116, 121, 126, 132, 132, 161, 163, 167, 184, 184, 196, 202], "ζ = 1/2": [69, 69, 79, 79, 81, 81, 94, 94, 96, 96, 114, 114, 121, 121, 126, 126, 147, 147, 168, 168, 185, 185, 201, 201]}, "(0, ζ, 0)": {"ζ = 0": [0, 0, 0, 62, 77, 89, 92, 93, 99, 104, 110, 111, 111, 121, 132, 140, 143, 158, 158, 160, 173, 180, 183, 204], "ζ = 1/8*": [12, 17, 32, 60, 76, 89, 92, 94, 96, 99, 110, 111, 118, 123, 131, 140, 145, 156, 157, 159, 175, 179, 181, 203], "ζ = 1/4*": [22, 33, 53, 62, 74, 83, 91, 93, 97, 101, 106, 111, 127, 127, 130, 139, 147, 153, 154, 156, 175, 176, 180, 201], "ζ = 3/8*": [30, 46, 47, 72, 76, 78, 95, 98, 101, 102, 103, 112, 122, 131, 136, 137, 148, 150, 154, 154, 169, 172, 186, 197], "ζ = 1/2": [38, 38, 60, 60, 78, 78, 99, 99, 102, 102, 116, 116, 117, 117, 144, 144, 145, 145, 154, 154, 168, 168, 192, 192]}, "(0, 0, ζ)": {"ζ = 0": [0, 0, 0, 62, 77, 89, 92, 93, 99, 104, 110, 111, 111, 121, 132, 140, 143, 158, 158, 160, 173, 180, 183, 204], "ζ = 1/8*": [13, 16, 28, 63, 78, 85, 88, 92, 103, 105, 108, 110, 113, 124, 131, 138, 144, 158, 160, 161, 173, 177, 185, 204], "ζ = 1/4*": [25, 31, 52, 68, 78, 79, 82, 89, 102, 104, 112, 112, 116, 126, 131, 132, 143, 158, 162, 164, 173, 173, 188, 202], "ζ = 3/8*": [34, 43, 60, 73, 74, 78, 85, 88, 99, 106, 113, 114, 119, 123, 129, 131, 142, 158, 162, 169, 170, 173, 190, 201], "ζ = 1/2": [37, 50, 60, 68, 73, 80, 86, 94, 97, 106, 112, 114, 120, 120, 130, 131, 142, 157, 162, 169, 171, 173, 191, 199]}}, "density_of_states": {"bin_width_cm-1": 20, "percent_of_modes": [0, 3, 7, 11, 16, 16, 14, 13, 9, 11, 1]}, "mean_frequency_cm-1": 119, "mean_frequency_by_element_cm-1": {"Cu": 121, "Sb": 113}, "debye_temperature_of_the_mean_frequency_K": 229, "widest_gap_cm-1": 0, "zero_point_energy_meV_per_atom": 22.2, "vibrational_free_energy_meV_per_atom": {"50 K": 21, "100 K": 15, "200 K": -10, "298 K": -48, "600 K": -207, "1000 K": -477}, "vibrational_entropy_J_per_K_mol_atoms": {"50 K": 6.0, "100 K": 16.7, "200 K": 31.7, "298 K": 41.2, "600 K": 58.4, "1000 K": 71.0}, "isochoric_heat_capacity_J_per_K_mol_atoms": {"50 K": 11.0, "100 K": 19.3, "200 K": 23.3, "298 K": 24.2, "600 K": 24.8, "1000 K": 24.9}, "isochoric_specific_heat_at_298_K_J_per_g_K": 0.31, "mean_on_site_force_constant_N_per_m": {"Cu": 63, "Sb": 105}, "rms_displacement_along_one_axis_at_298_K_Å": {"Cu": 0.124, "Sb": 0.095}, "rms_displacement_along_one_axis_at_0_K_Å": {"Cu": 0.052, "Sb": 0.038}, "rms_displacement_by_axis_at_298_K_Å": {"Cu": {"a": 0.105, "b": 0.118, "c": 0.147}, "Sb": {"a": 0.096, "b": 0.087, "c": 0.103}}}, "measured": ["Measured on Cu3Sb (phase not stated): heat capacity 26 J/(K·mol of atoms) (290 to 373 K, mean over 17-100 C).", "Measured on Cu3Sb (phase not stated): heat capacity 100 J/(mol K) (290 to 373 K, mean over 17-100 C).", "Measured on Cu3Sb (phase not stated): heat capacity 100 J/(mol K), or 26 J/(K·mol of atoms) (290 to 373 K, mean over 17-100 C)."], "structure": {"origin_choice": 2, "cell": {"a": 4.243, "b": 5.447, "c": 5.054}, "sites": [["Cu", "2a", 0.25, 0.25, 0.2171], ["Cu", "4e", 0.25, 0.504, 0.6452], ["Sb", "2b", 0.25, 0.75, 0.1594]], "relaxed_in": "r²SCAN", "starting_structure": "a calculated one from the Materials Project"}, "ground_state": {"method": "r²SCAN", "program": "dft", "energy_above_hull_meV_per_atom": 101, "magnetic_order": "none"}, "notes_on_the_results": {"notes": ["The zone's boundary is listed only where a wave doubles the cell. The softest mode there has 80% of its kinetic energy on Cu and 20% on Sb. Cu moves furthest.", "The spectrum has no gap wider than 6 cm⁻¹.", "The remaining notes are on the crystal's structure and ground state.", "Another structure of this formula, one built by analogy with a form of Cu₃As, in space group I-43d, lies 11 meV per atom below the crystal."]}, "run_times": {"this_property": ["r²SCAN single point (8 atoms, 864 k-points): 41 s on 4 vCPUs (Intel Xeon).", "r²SCAN single point, 47 runs: from 18 s (8 atoms, 864 k-points) to 10 min (32 atoms, 216 k-points) on 16 vCPUs, summing to 1.8 h.", "phonopy, phonon spectrum and thermal properties from given force constants (8 atoms): 2 s on 4 vCPUs (AMD EPYC).", "phonopy, phonon density of states from given force constants (8 atoms): 2 s on 4 vCPUs (AMD EPYC).", "phonopy, phonon dispersion from given force constants (8 atoms): 2 s on 4 vCPUs (AMD EPYC).", "Together these used 29 vCPU-hours."]}}